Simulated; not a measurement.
{"formula": "Ca2HfPt4Ge3", "space_group": "P-4m2", "property": "relaxed structure and formation energy", "method": {"name": "r²SCAN", "program": "our DFT code", "known_error": "On alloys and other crystals with few anions or none in our tests, it missed measured formation enthalpies by 0.05 eV per atom and volumes by 1.5% on average. Its competing phases and elements may have used any of our builds. Put on one zero, their energies agreed within 0.13 meV per atom in nine of ten, but about one magnetic run in fifty ended in another state."}, "notes": ["A learned potential took the relaxation's first steps, and DFT finished it. No distortion of lower symmetry was looked for, except any that an order of spins or orbitals brings, so the crystal may be unstable against one.", "The values with spin–orbit coupling rest on a further run, with no atom moved. All the others leave it out. In our tests on six compounds, our DFT code and VASP differed by 0.01 eV per atom on average in the coupling's effect on the formation energy.", "The hull is built from a list of measured and predicted phases of these elements, in the same method. Most of those were relaxed by a learned potential and then loosely by DFT, which in a few left the potential's cell as it was.", "In our tests the cohesive energies of 22 transition metals missed by 0.4 eV per atom on average, and a compound carries its elements' errors in proportion.", "The states at the Fermi level are averaged over about 0.1 eV.", "A label such as Pt1 counts that element's sites, in the structure's order.", "The formation energy is relative to fcc Ca, hcp Hf, fcc Pt and diamond Ge.", "Our list of phases has no other structure of this formula, so none was compared."], "values": {"formation_energy_eV_per_atom": -0.918, "energy_above_hull_meV_per_atom": 80, "cohesive_energy_eV_per_atom": 5.41, "band_gap_eV": 0.0, "states_at_fermi_level_per_eV_per_atom": 0.54, "unenhanced_sommerfeld_coefficient_mJ_per_K2_per_mol_of_atoms": 1.28, "density_g_per_cm3": 10.9, "volume_Å3_per_atom": 19.15, "magnetic_order": "none", "formation_energy_with_spin_orbit_eV_per_atom": -0.901, "band_gap_with_spin_orbit_eV": 0.0, "states_at_fermi_level_with_spin_orbit_per_eV_per_atom": 0.54, "dimensions_of_bonding": 3, "is_polar": false, "nearest_neighbours_Å": {"Pt–Ge": 2.45, "Hf–Pt": 2.66, "Ca–Ge": 3.13}, "neighbours": {"Ca": "6 Ge (4 at 3.13 and 2 at 3.64 Å), 8 Pt (4 at 3.20 and 4 at 3.34 Å) and 2 Hf at 3.64 Å [1 more Ge at 4.12 Å]", "Hf": "4 Pt at 2.66 Å, 4 Ge at 2.92 Å and 4 Ca at 3.64 Å", "Pt1 and Pt2": "4 Ge at 2.55 Å, 4 Pt at 2.92 Å and 4 Ca at 3.34 Å", "Pt3": "3 Ge (1 at 2.45 and 2 at 2.66 Å), 2 Hf at 2.66 Å and 4 Ca at 3.20 Å", "Ge1": "4 Pt at 2.66 Å, 4 Hf at 2.92 Å and 4 Ca at 3.64 Å", "Ge2": "5 Pt (1 at 2.45 and 4 at 2.55 Å) and 4 Ca at 3.13 Å"}, "lowest_mixture_of_other_formulas": [{"formula": "CaPtGe", "space_group": "Pnma", "share_of_atoms": 0.5, "formation_energy_eV_per_atom": -0.979, "structure_is_from": "the Materials Project"}, {"formula": "HfPtGe", "space_group": "F-43m", "share_of_atoms": 0.2, "formation_energy_eV_per_atom": -1.07, "structure_is_by_analogy": true}, {"formula": "CaPt2Ge2", "space_group": "P2_1/c", "share_of_atoms": 0.167, "formation_energy_eV_per_atom": -0.848, "structure_is_from": "OQMD"}, {"formula": "HfPt3", "space_group": "P6_3/mmc", "share_of_atoms": 0.133, "formation_energy_eV_per_atom": -1.15, "structure_is_from": "the Materials Project"}], "energy_above_that_mixture_meV_per_atom": 80}, "structure": {"cell": {"a": 4.127, "c": 11.244}, "sites": [["Ca", "2g", 0, 0.5, 0.2666], ["Hf", "1a", 0, 0, 0], ["Pt", "1c", 0.5, 0.5, 0.5], ["Pt", "1d", 0, 0, 0.5], ["Pt", "2g", 0, 0.5, 0.8512], ["Ge", "1b", 0.5, 0.5, 0], ["Ge", "2g", 0, 0.5, 0.633]], "relaxed_in": "r²SCAN", "before_relaxation": {"source": "a calculated one from the Alexandria database", "space_group": "P-4m2", "cell": {"a": 4.172, "c": 11.276}, "sites": [["Ca", "2g", 0, 0.5, 0.2664], ["Hf", "1a", 0, 0, 0], ["Pt", "1c", 0.5, 0.5, 0.5], ["Pt", "1d", 0, 0, 0.5], ["Pt", "2g", 0, 0.5, 0.8521], ["Ge", "1b", 0.5, 0.5, 0], ["Ge", "2g", 0, 0.5, 0.6323]]}}, "notes_on_the_results": {"notes": ["No lower state came from starting with parallel or opposed spins."]}, "run_times": {"relaxation_and_ground_state": ["The learned potential PET-MAD, first guess at the structure, which DFT may not use (10 atoms): 14 s on 4 vCPUs (Intel Xeon).", "Our DFT code, r²SCAN single point, 9 runs (10 atoms): from 24 s (216 k-points, light settings) to 57 s (196 k-points, spin-polarised, light settings) on 4 vCPUs (Intel Xeon), summing to 6.0 min.", "Our DFT code, r²SCAN single point, 3 runs (20 atoms, spin-polarised, light settings): from 19 s (108 k-points) to 73 s (128 k-points) on 16 vCPUs, summing to 2.5 min.", "Our DFT code, r²SCAN relaxation (10 atoms, 196 k-points, 6 steps): 66 s on 4 vCPUs (Intel Xeon).", "Our DFT code, r²SCAN single point with band energies (10 atoms, 256 k-points, bands at 115 k-points): 23 s on 16 vCPUs (Intel Xeon).", "Our DFT code, r²SCAN single point with density of states (10 atoms, 147 k-points, 1,176-point k-mesh for the density of states): 18 s on 16 vCPUs (Intel Xeon).", "Our DFT code, r²SCAN+SOC single point with density of states (10 atoms, 147 k-points, 1,176-point k-mesh for the density of states): 61 s on 16 vCPUs (Intel Xeon).", "Together these used 96 vCPU-minutes."]}}